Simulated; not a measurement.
{"formula": "Sr5Ca3", "space_group": "Cmmm", "property": "orbital make-up of the electronic states", "method": {"name": "r²SCAN, with Löwdin's projections of the states", "program": "our DFT code", "known_error": "In our tests on 61 crystals, our DFT code and VASP agreed within 0.05 eV on a centre and 1 point on a share nine times in ten, but another choice of orbitals often changes a share by 10 to 60% of itself, and typically moves a centre by 0.1 eV, or by 0.3 for an early metal's d and 0.7 for a metal's p."}, "notes": ["Our DFT code projects the states on free atoms' orbitals, made orthogonal by Löwdin's method, and our own script averages over energy, so counts and shares are approximate."], "caution": "Some of these results are doubtful; see the notes after them.", "structure": {"cell": {"a": 11.775, "b": 11.86, "c": 5.883}, "sites": [["Sr", "2a", 0, 0, 0], ["Sr", "4e", 0.25, 0.25, 0], ["Sr", "4h", 0.2551, 0, 0.5], ["Ca", "2b", 0.5, 0, 0], ["Ca", "4j", 0, 0.2534, 0.5]], "relaxed_in": "r²SCAN", "starting_structure": "a calculated one from the Alexandria database"}, "values": {"shares_at_the_fermi_level_percent": null}, "ground_state": {"method": "r²SCAN", "program": "our DFT code", "energy_above_hull_meV_per_atom": 28, "magnetic_order": "ferromagnetic", "kind_of_order_is_decided_in_this_method": false}, "notes_on_the_results": {"notes": ["This analysis names no shell of its elements.", "A run for this analysis departs from the ground state's: a moment differs by 0.32 μB. So one of the two isn't converged, or they are in different states. For that reason its figures, which follow, don't count as the crystal's values. States at the Fermi level, per eV and per atom of each element: Sr 4d 0.872 and Ca 3d 0.565. So the states there are 54% Sr 4d, 21% Ca 3d and 26% in other orbitals. The d shells of Sr and Ca are wide enough to take in part of their neighbours' states, so their shares can be too high. All the states, of both spins, per eV and atom: 1.017 at the Fermi level. Below it they average 1.064 over 0.3 eV and 0.831 over 1.5 eV, and above it 1.092 and 1.741. Within 1.5 eV of the Fermi level, and averaged over about 0.1 eV, that density is highest (2.31) at +1.00 eV. It is lowest (0.60) at the lower end of that range.", "The remaining notes are on the crystal's structure and ground state.", "The magnetic order is undecided, since a rougher run with opposed spins, which are slight within the atomic spheres, ended near or below parallel spins and wasn't followed up. DFT often gives a metal weak moments that the real one lacks, so this one's may not be real."]}, "run_times": {"this_property": ["Our DFT code, r²SCAN single point with density of states, 3 runs (8 atoms, 704-point k-mesh for the density of states, spin-polarised): from 1.8 min (150 k-points) to 2.1 min (441 k-points) on 16 vCPUs (AMD EPYC), summing to 5.7 min."]}}